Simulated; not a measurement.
{"material": "amorphous MgSiO₃ on Si", "family": "amorphous insulators on silicon, germanium and other cubic channels", "design": {"channel": "Si", "host": "Mg", "guest": "Si", "share": 0.5, "nitrogen": 0}, "what": "one cell of amorphous MgSiO₃", "formula": "Mg24O72Si24", "method": "Quenched from the melt with the learned potential PET-MAD, which also gave the vibrations, and relaxed with its cell in r²SCAN (our DFT code). The gap with vibrations is from one snapshot, so its difference from the gap at rest is noisy. A gap is at Γ. It passes over one filled level for every 20 anions, and up to as many empty ones that are spread over fewer than ten atoms. The optical permittivity is from r²SCAN in VASP.", "check_against_measurements": {"summary": "This method failed its check, against internal photoemission from one group on 12 channels and photoemission from seven groups on silicon. Between channels, a change in the insulator's conduction edge over the channel's valence edge was 0.68 eV off (root mean square), where 0.5 was allowed and predicting no change gives 0.70. A change of insulator was 0.69 eV off for electrons, against 0.64, and 0.87 for holes, against 0.92. Without silica, both were about twice as far off as predicting no change. Against internal photoemission, the conduction edges of insulators other than silica lay 0.5 eV too low on silicon, on average, and 0.5 eV too high on germanium. Barriers for holes were 0.7 eV too high on average, and Al₂O₃'s and HfO₂'s on silicon 0.9 to 2.3 eV too high. Nine of the alloy channels weren't compared, SiGe among them. The channel's gap, which the barrier for electrons subtracts, is unchecked, as are the density, the permittivity and the bonds.", "properties": {}}, "caveats": ["By our own rule, a cell is partly crystallised if its cations' strongest Bragg peak is over half a perfect crystal's. Glassy ones have 0.15 to 0.4 of it, and some lie between.", "The hybrid's gaps of these glasses can miss those of real films by about 2 eV either way. Silica's is 9.9 eV against a measured 8.9 (Afanas'ev and Stesmans, 2000)."], "quench_ps": 13.8, "partly_crystallised": false, "density_g_cm3": 2.564, "optical_permittivity_zz": 2.396, "gap_ev": {"r2scan": 4.551, "hse06": 5.648, "dielectric_dependent_pbe0": 8.056, "dielectric_dependent_pbe0_with_vibrations": 7.664}, "cations": {"Mg": {"anions_around": 4.625, "median_bond_angstrom": 2.024}, "Si": {"anions_around": 4.042, "median_bond_angstrom": 1.628}}, "largest_force_left_ev_angstrom": 0.045, "structure_from_learned_potential": {"lattice_angstrom": [[11.619, 0.0, 0.0], [0.0, 11.619, 0.0], [0.0, 0.0, 11.619]], "sites_fractional": [["Mg", 0.6463, 0.0847, 0.8714], ["O", 0.3751, 0.8397, 0.9712], ["Mg", 0.0123, 0.4482, 0.9394], ["O", 0.1718, 0.1891, 0.3725], ["O", 0.2415, 0.6083, 0.6079], ["O", 0.3091, 0.9619, 0.3489], ["O", 0.611, 0.5417, 0.506], ["Mg", 0.5979, 0.71, 0.4468], ["O", 0.496, 0.1633, 0.7949], ["Mg", 0.7875, 0.9257, 0.0831], ["O", 0.5471, 0.1314, 0.5785], ["Si", 0.8695, 0.1391, 0.4915], ["O", 0.3124, 0.4276, 0.0031], ["O", 0.9334, 0.7084, 0.2765], ["Si", 0.2409, 0.3052, 0.0268], ["O", 0.4891, 0.0362, 0.9621], ["O", 0.7349, 0.8046, 0.203], ["O", 0.631, 0.6592, 0.0568], ["O", 0.8966, 0.6085, 0.7341], ["O", 0.2717, 0.7976, 0.5098], ["O", 0.8819, 0.2362, 0.5909], ["O", 0.8372, 0.4468, 0.9068], ["O", 0.4433, 0.5584, 0.7976], ["O", 0.7507, 0.3157, 0.1464], ["O", 0.4447, 0.4157, 0.1882], ["Mg", 0.0173, 0.7058, 0.1294], ["Si", 0.6678, 0.4339, 0.4426], ["O", 0.5817, 0.3694, 0.3531], ["Mg", 0.0197, 0.9251, 0.2631], ["Mg", 0.6996, 0.3887, 0.9928], ["Si", 0.6986, 0.8721, 0.8154], ["Si", 0.0894, 0.6959, 0.9162], ["Si", 0.6814, 0.1975, 0.115], ["O", 0.1152, 0.3907, 0.075], ["O", 0.562, 0.8712, 0.107], ["O", 0.0568, 0.418, 0.7736], ["Si", 0.2444, 0.2631, 0.2876], ["Si", 0.2765, 0.9204, 0.2146], ["O", 0.0393, 0.5622, 0.4851], ["O", 0.981, 0.4414, 0.2533], ["O", 0.5419, 0.7085, 0.2775], ["Mg", 0.8527, 0.3355, 0.2778], ["Mg", 0.1353, 0.1569, 0.5351], ["O", 0.7386, 0.0767, 0.1522], ["Si", 0.4293, 0.4783, 0.0641], ["O", 0.5084, 0.3534, 0.6851], ["O", 0.7909, 0.4547, 0.383], ["O", 0.1571, 0.2435, 0.9321], ["Si", 0.6152, 0.0269, 0.5094], ["O", 0.945, 0.8888, 0.1166], ["Mg", 0.5259, 0.8393, 0.6758], ["O", 0.7591, 0.0507, 0.5177], ["O", 0.5556, 0.2073, 0.1896], ["O", 0.6639, 0.2143, 0.9784], ["Mg", 0.2833, 0.5597, 0.7654], ["Mg", 0.1922, 0.4819, 0.4618], ["Si", 0.8214, 0.7831, 0.3131], ["Si", 0.4515, 0.924, 0.0416], ["Mg", 0.5656, 0.6278, 0.8997], ["Mg", 0.1054, 0.7138, 0.5207], ["O", 0.2253, 0.0183, 0.5552], ["O", 0.1386, 0.197, 0.7213], ["Si", 0.3384, 0.6731, 0.5283], ["Mg", 0.9492, 0.9102, 0.5004], ["Mg", 0.9201, 0.5631, 0.3647], ["O", 0.2785, 0.3859, 0.7586], ["O", 0.203, 0.4016, 0.2958], ["O", 0.1363, 0.3578, 0.5741], ["O", 0.8652, 0.9157, 0.3475], ["O", 0.8454, 0.1864, 0.3632], ["O", 0.6014, 0.7718, 0.8136], ["O", 0.3842, 0.9923, 0.1518], ["O", 0.8159, 0.8228, 0.7554], ["O", 0.5931, 0.052, 0.3726], ["O", 0.1555, 0.972, 0.1754], ["O", 0.3302, 0.5974, 0.4111], ["O", 0.8322, 0.4205, 0.6813], ["O", 0.2504, 0.2364, 0.1504], ["Si", 0.805, 0.5127, 0.7886], ["Si", 0.9263, 0.748, 0.7249], ["O", 0.2879, 0.0727, 0.8438], ["Si", 0.5549, 0.2248, 0.6824], ["Si", 0.4038, 0.1273, 0.8947], ["Si", 0.1076, 0.4626, 0.1983], ["O", 0.1391, 0.5949, 0.1879], ["O", 0.2086, 0.6344, 0.8875], ["Si", 0.226, 0.9237, 0.4604], ["Si", 0.4973, 0.3135, 0.2626], ["O", 0.6852, 0.3286, 0.5359], ["O", 0.1265, 0.7859, 0.0167], ["O", 0.9863, 0.0698, 0.5079], ["O", 0.3998, 0.6086, 0.0933], ["O", 0.4648, 0.6979, 0.5809], ["O", 0.0342, 0.7673, 0.8094], ["O", 0.3725, 0.2407, 0.9653], ["O", 0.5793, 0.8946, 0.5281], ["O", 0.7627, 0.7201, 0.4183], ["Mg", 0.752, 0.0483, 0.3146], ["Mg", 0.072, 0.9439, 0.0228], ["O", 0.0677, 0.0382, 0.8887], ["O", 0.0994, 0.8753, 0.4127], ["Si", 0.1576, 0.3403, 0.7134], ["O", 0.5371, 0.4466, 0.9805], ["Mg", 0.2843, 0.7161, 0.0336], ["O", 0.2939, 0.7861, 0.2015], ["Mg", 0.5448, 0.5287, 0.6659], ["Mg", 0.4501, 0.075, 0.2917], ["Si", 0.772, 0.303, 0.6392], ["Mg", 0.3786, 0.6526, 0.2573], ["O", 0.6941, 0.2277, 0.7277], ["O", 0.6342, 0.9713, 0.7401], ["O", 0.9972, 0.6124, 0.9788], ["O", 0.6736, 0.5457, 0.7844], ["O", 0.732, 0.9421, 0.9307], ["Mg", 0.9928, 0.4755, 0.6242], ["Si", 0.1573, 0.1294, 0.8473], ["O", 0.387, 0.2448, 0.3224], ["Si", 0.6087, 0.746, 0.159], ["Mg", 0.4276, 0.3902, 0.8413], ["O", 0.9723, 0.7802, 0.5984]]}, "structure_after_r2scan": {"lattice_angstrom": [[11.67, -0.119, 0.066], [-0.119, 11.52, 0.06], [0.066, 0.06, 11.608]], "sites_fractional": [["Mg", 0.6472, 0.0872, 0.8686], ["O", 0.3725, 0.8332, 0.9743], ["Mg", 0.0119, 0.4479, 0.9375], ["O", 0.1669, 0.1888, 0.3713], ["O", 0.2374, 0.6129, 0.6134], ["O", 0.3094, 0.9663, 0.347], ["O", 0.6098, 0.5436, 0.5055], ["Mg", 0.5949, 0.7151, 0.4494], ["O", 0.4942, 0.1595, 0.7923], ["Mg", 0.7914, 0.929, 0.0809], ["O", 0.546, 0.132, 0.5765], ["Si", 0.8692, 0.139, 0.491], ["O", 0.315, 0.4267, 0.0028], ["O", 0.9277, 0.7068, 0.2782], ["Si", 0.2415, 0.303, 0.0256], ["O", 0.4876, 0.0324, 0.9589], ["O", 0.7344, 0.8087, 0.2048], ["O", 0.6368, 0.6575, 0.06], ["O", 0.8987, 0.6101, 0.7369], ["O", 0.2731, 0.7995, 0.5058], ["O", 0.8811, 0.2391, 0.5877], ["O", 0.8373, 0.4445, 0.9057], ["O", 0.4444, 0.56, 0.7996], ["O", 0.7483, 0.3175, 0.1464], ["O", 0.4456, 0.4144, 0.1887], ["Mg", 0.0114, 0.7066, 0.1297], ["Si", 0.6665, 0.4368, 0.4415], ["O", 0.5793, 0.3692, 0.3549], ["Mg", 0.0217, 0.9319, 0.2621], ["Mg", 0.6985, 0.3912, 0.9934], ["Si", 0.7031, 0.8746, 0.8144], ["Si", 0.0876, 0.6953, 0.9174], ["Si", 0.6794, 0.1978, 0.1149], ["O", 0.117, 0.389, 0.0724], ["O", 0.5618, 0.8683, 0.1045], ["O", 0.058, 0.4155, 0.7727], ["Si", 0.2438, 0.2619, 0.2861], ["Si", 0.2772, 0.92, 0.2146], ["O", 0.042, 0.5603, 0.4824], ["O", 0.9836, 0.4373, 0.2524], ["O", 0.542, 0.7085, 0.2791], ["Mg", 0.8498, 0.3358, 0.2764], ["Mg", 0.1342, 0.1576, 0.5356], ["O", 0.7379, 0.0777, 0.1516], ["Si", 0.4302, 0.4786, 0.0652], ["O", 0.508, 0.3538, 0.6848], ["O", 0.7884, 0.4588, 0.3782], ["O", 0.1581, 0.24, 0.9323], ["Si", 0.6138, 0.0271, 0.5095], ["O", 0.9464, 0.8897, 0.1175], ["Mg", 0.5278, 0.8372, 0.6803], ["O", 0.7567, 0.0511, 0.5177], ["O", 0.5541, 0.2057, 0.1915], ["O", 0.6605, 0.215, 0.9787], ["Mg", 0.2846, 0.5619, 0.7687], ["Mg", 0.1927, 0.4799, 0.4582], ["Si", 0.8197, 0.7858, 0.3148], ["Si", 0.4513, 0.9193, 0.041], ["Mg", 0.5688, 0.6261, 0.9024], ["Mg", 0.1066, 0.7141, 0.5188], ["O", 0.225, 0.0204, 0.5547], ["O", 0.1402, 0.1955, 0.721], ["Si", 0.3361, 0.6748, 0.5314], ["Mg", 0.9487, 0.9084, 0.4994], ["Mg", 0.9259, 0.5588, 0.3623], ["O", 0.2793, 0.3868, 0.7579], ["O", 0.2052, 0.4022, 0.2909], ["O", 0.1387, 0.3569, 0.5733], ["O", 0.8688, 0.9191, 0.3455], ["O", 0.8476, 0.1863, 0.3619], ["O", 0.6068, 0.7712, 0.8159], ["O", 0.387, 0.9898, 0.1502], ["O", 0.8208, 0.8267, 0.7551], ["O", 0.5936, 0.051, 0.3721], ["O", 0.1592, 0.9722, 0.1726], ["O", 0.3286, 0.5965, 0.4154], ["O", 0.833, 0.4221, 0.6802], ["O", 0.25, 0.2338, 0.1496], ["Si", 0.8054, 0.5122, 0.7884], ["Si", 0.9297, 0.7505, 0.7267], ["O", 0.2853, 0.069, 0.8455], ["Si", 0.5539, 0.225, 0.6805], ["Si", 0.4025, 0.124, 0.8939], ["Si", 0.1092, 0.4611, 0.1949], ["O", 0.1377, 0.5961, 0.1831], ["O", 0.2031, 0.6286, 0.891], ["Si", 0.2264, 0.9264, 0.4594], ["Si", 0.4964, 0.3124, 0.2639], ["O", 0.6857, 0.331, 0.5351], ["O", 0.126, 0.7849, 0.0177], ["O", 0.984, 0.0697, 0.5099], ["O", 0.4003, 0.6087, 0.0963], ["O", 0.4619, 0.6977, 0.5839], ["O", 0.036, 0.7703, 0.8116], ["O", 0.3725, 0.2388, 0.9633], ["O", 0.5755, 0.8937, 0.5296], ["O", 0.7583, 0.7324, 0.4252], ["Mg", 0.7524, 0.0474, 0.3142], ["Mg", 0.0748, 0.9428, 0.0219], ["O", 0.0631, 0.0361, 0.8871], ["O", 0.1006, 0.8773, 0.4111], ["Si", 0.1593, 0.3399, 0.7128], ["O", 0.5377, 0.4493, 0.981], ["Mg", 0.2777, 0.7091, 0.0415], ["O", 0.2919, 0.7843, 0.2072], ["Mg", 0.5453, 0.5301, 0.6669], ["Mg", 0.4525, 0.0727, 0.2903], ["Si", 0.7718, 0.3042, 0.637], ["Mg", 0.3804, 0.6528, 0.2607], ["O", 0.692, 0.2281, 0.7266], ["O", 0.6384, 0.9721, 0.738], ["O", 0.9915, 0.6124, 0.98], ["O", 0.6746, 0.5436, 0.785], ["O", 0.7348, 0.9461, 0.929], ["Mg", 0.996, 0.4735, 0.6237], ["Si", 0.1566, 0.1269, 0.8467], ["O", 0.3842, 0.2427, 0.3229], ["Si", 0.6107, 0.7457, 0.1601], ["Mg", 0.427, 0.3898, 0.8418], ["O", 0.9766, 0.7797, 0.599]]}, "run_times": ["r²SCAN and HSE06 on the channel's crystal in our DFT code (8 atoms): 26 s on 16 vCPUs (Intel Xeon).", "melt, quench and vibrations of the glass with PET-MAD, 6 runs (120 atoms): 3,242 to 4,259 s each on 4 vCPUs (AMD EPYC).", "r²SCAN relaxation of the glass in our DFT code, 6 runs (120 atoms): 161 to 710 s each on 16 vCPUs (Intel Xeon).", "levels of the glass in our DFT code, once with HSE06 and twice with dielectric-dependent PBE0, 6 runs (120 atoms): 285 to 844 s each on 16 vCPUs (AMD EPYC, Intel Xeon).", "melt and quench of the insulator on the channel with PET-MAD, 10 runs (239 atoms): 535 to 1,607 s each on 16 vCPUs (AMD EPYC, Intel Xeon).", "r²SCAN relaxation of the stack in our DFT code, 10 runs (239 atoms): 102 to 289 s each on 16 vCPUs (AMD EPYC, Intel Xeon)."]}